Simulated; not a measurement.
{"material": "I4/mcm Fe₂B(101) on R-3m Pt₃Te₄(0001)", "family": "joints between two conductors", "design": {"substrate": "Pt3Te4", "film": "Fe2B", "fit": 1}, "method": "One abrupt interface between two stoichiometric slabs in vacuum, at 0 K, with the film strained to the substrate. Indices are on the axes of each space group's standard setting. Each crystal was relaxed beforehand in r²SCAN+rVV10 in VASP. The learned potential PET-MAD ranked its faces and endings, and with D3 chose the arrangement, and but for magnetic metals and some other magnets set the film's thinning and inner displacements and each slab's far face, which DFT holds as they are. r²SCAN+rVV10 in our DFT code (PAW, 480 eV, dipole correction) relaxed up to 6 Å on each side of the interface, and the same atoms of each slab alone, for up to three pairs of endings. The values are those of the pair with the highest work of separation less the cost of its two cuts, which is the potential's less what the bare slabs gain in DFT.", "check_against_measurements": {"summary": "The works were compared with published values for 30 pairs. The 6 pairs of solid elements, whose values rest on estimated surface energies, were 0.27 J/m² off (root mean square), but the 24 of a metal on a carbide, nitride or boride, mostly measured as liquid drops and then raised by 28% (the median by which the solid metals' calculated surface energies exceed their liquids' measured surface tensions), were 1.3 J/m² too high on average, and their differences hardly beat predicting none (1.15 against 1.26 J/m²). The work functions of 41 faces, nearly all of elements, were 0.31 eV off, and 0.11 eV too low on average. Works between other compounds, and the distance, are unchecked. About a fifth of the library was added after this comparison: most of its magnets, ordered alloys and semimetals, every crystal of over 24 atoms, and those with Pr, Nd or a noble gas.", "properties": {"work of separation": {"bar": "missed, with an error in a change of 1.18 J/m², against a bar of 0.45 and 1.44 for predicting no change", "least_change_taken_as_resolved": "1.45 J/m²"}, "contact potential": {"bar": "missed, with an error in a change of 0.41 eV, against a bar of 0.30 and 0.82 for predicting no change", "least_change_taken_as_resolved": "0.45 eV"}}}, "warnings": ["Nothing tests how far the two crystals would react in time, or whether this interface could be grown. Other faces, endings or oxygen contents can give very different values."], "substrate": {"formula": "Pt3Te4", "space_group": "R-3m", "lattice_lengths_A": [3.997, 3.997, 36.232], "face": "(0001)", "cells_in_the_ending": 1, "outer_planes_before_relaxing": "Te, Pt at 1.2 Å, Pt at 2.7 Å", "on_the_relaxed_bare_face": "each element's outermost atom lies at a depth of 0.0 Å for Te and 1.2 Å for Pt", "bare_work_function_eV": 4.75}, "film": {"formula": "Fe2B", "space_group": "I4/mcm", "lattice_lengths_A": [5.081, 5.081, 4.226], "face": "(101)", "cells_in_the_ending": 1, "outer_planes_before_relaxing": "FeB, Fe at 0.5 Å, FeB at 1.8 Å, Fe at 2.2 Å", "on_the_relaxed_bare_face": "each element's outermost atom lies at a depth of 0.0 Å for Fe and 0.4 Å for B", "note": "The lattice lengths are the unstrained crystal's, and the bare levels the strained film's.", "bare_work_function_eV": 4.2}, "fit": "5 cells of Fe₂B(101) on 6 of Pt₃Te₄(0001), with [1-3-1] along [1-210], in 83.0 Å² and 147 atoms; the film is strained by +3.5% and −4.4% in the plane and +0.5% along its normal", "values": {"work_of_separation_J_per_m2": 1.48, "shortest_distance_across_A": 2.5, "contact_potential_eV": -0.55}, "standard_errors": {}, "definitions": {"work_of_separation_J_per_m2": "The energy to part the interface into two relaxed slabs, with the film still strained.", "shortest_distance_across_A": "The shortest distance between an atom of the substrate and one of the film.", "contact_potential_eV": "The film's work function less the substrate's, on the bare faces that join."}, "search": ["the learned potential PET-MAD, with D3's dispersion, relaxed 32 placings of 2 pairs of endings, and has a work of separation of 2.05 J/m² for this one", "Pt₃Te₄ ends, before relaxing and in one cell of its face, in Te, Pt at 1.2 Å, Pt at 2.7 Å", "Fe₂B ends, before relaxing and in one cell of its face, in FeB, Fe at 0.5 Å, FeB at 1.8 Å, Fe at 2.2 Å", "the potential has no spin, and was given Cr in place of Fe", "in the search, ferromagnetic Fe₂B kept its bulk's structure throughout"], "other_endings": ["in the same DFT with Pt₃Te₄ ending in Te, Pt at 1.4 Å, Te at 2.8 Å, which ranks 0.18 J/m² behind: contact potential −0.44 eV and work of separation 1.30 J/m², with a bare work function of 4.64 eV for Pt₃Te₄ and Fe–Te nearest across (its joined cell's furthest atom, of Te, moved 0.60 Å)"], "bonding": "shortest distance across 2.50 Å (Fe–Te, the film's atom first); contacts within 1.17 times their covalent radii and 0.7 Å of both atoms' shortest: Fe–Te 15.7 per nm² at 2.50–3.00 Å, B–Te 1.2 per nm² at 2.52 Å", "structure": {"cell_A": [[-7.994, 0.0, 0.0], [1.998, -10.384, 0.0], [0.0, 0.0, 35.84]], "symbols": "Te Pt Te Te Pt Pt Te Te Pt Te Te Pt Pt Te Te Pt Te Te Pt Pt Te Te Pt Te Te Pt Pt Te Te Pt Te Te Pt Pt Te Te Pt Te Te Pt Pt Te Fe B Fe Fe B Fe Fe B Fe Fe B Fe Fe B Fe Fe B Fe Fe B Fe Fe B Fe Fe B Fe Fe B Fe Fe B Fe Fe B Fe Fe B Fe Fe B Fe Fe B Fe Fe B Fe Fe B Fe Fe B Fe Fe B Fe Fe B Fe Fe B Fe Fe B Fe Fe B Fe Fe B Fe Fe B Fe Fe B Fe Fe B Fe Fe B Fe Fe B Fe Fe B Fe Fe B Fe Fe B Fe Fe B Fe Fe B Fe Fe B Fe", "substrate_atoms": 42, "positions_from_the_learned_potential_A": [[-4.01, -4.62, 6.99], [-2.01, -5.78, 8.4], [-2.01, -3.46, 9.78], [-4.04, -4.61, 12.41], [-1.98, -5.68, 13.69], [-3.97, -6.9, 15.02], [-4.01, -4.59, 16.21], [-6.01, -1.16, 6.99], [-4.01, -2.31, 8.4], [-4.01, -0.0, 9.78], [-5.98, -1.14, 12.49], [-4.0, -2.29, 13.73], [-6.02, -3.5, 15.03], [-6.06, -1.38, 16.53], [-0.01, -4.62, 6.99], [-6.01, -5.78, 8.4], [-6.01, -3.46, 9.78], [-0.0, -4.49, 12.53], [-6.04, -5.78, 13.64], [-0.07, -6.85, 15.14], [-0.44, -4.81, 17.01], [-2.01, -1.16, 6.99], [-0.01, -2.31, 8.4], [-0.01, -0.0, 9.78], [-2.03, -1.09, 12.58], [-0.01, -2.2, 13.79], [-1.97, -3.4, 15.16], [-1.9, -1.11, 16.61], [-2.01, -8.08, 6.99], [-0.01, -9.24, 8.4], [-0.01, -6.93, 9.78], [-1.98, -8.04, 12.56], [-0.01, -9.21, 13.84], [-4.01, -0.08, 15.32], [-2.19, -8.15, 16.5], [-6.01, -8.08, 6.99], [-4.01, -9.24, 8.4], [-4.01, -6.93, 9.78], [-5.99, -8.15, 12.51], [-3.96, -9.26, 13.75], [-5.94, -10.28, 15.31], [-6.01, -7.81, 16.32], [0.56, -4.97, 28.85], [-0.35, -6.91, 28.57], [-1.92, -5.4, 28.3], [-1.0, -3.47, 27.21], [0.23, -8.19, 26.94], [0.12, -5.98, 26.67], [-1.9, -5.44, 25.58], [-2.0, -3.23, 25.31], [-0.77, -7.94, 25.04], [0.14, -6.02, 23.95], [-1.43, -4.5, 23.68], [-2.33, -6.45, 23.4], [-0.75, -7.99, 22.31], [-0.86, -5.78, 22.04], [-2.43, -4.26, 21.77], [-2.31, -6.49, 20.68], [-0.28, -7.05, 20.41], [-0.39, -4.84, 20.14], [-2.41, -4.3, 19.05], [0.29, -8.32, 18.78], [-1.28, -6.81, 18.5], [-6.64, -0.81, 28.85], [0.45, -2.76, 28.57], [-1.12, -1.24, 28.3], [1.8, -9.7, 27.21], [-6.97, -4.03, 26.94], [-7.07, -1.82, 26.67], [-1.1, -1.29, 25.58], [0.8, -9.46, 25.31], [0.03, -3.79, 25.04], [-7.05, -1.87, 23.95], [-0.63, -0.35, 23.68], [-1.53, -2.29, 23.4], [0.05, -3.83, 22.31], [-0.06, -1.62, 22.04], [-1.63, -0.11, 21.77], [-1.51, -2.34, 20.68], [0.51, -2.9, 20.41], [-7.58, -0.69, 20.14], [-1.61, -0.15, 19.05], [-6.91, -4.17, 18.78], [-0.48, -2.65, 18.5], [-3.84, -7.05, 28.85], [-4.74, -8.99, 28.57], [-6.31, -7.47, 28.3], [-5.4, -5.55, 27.21], [-4.17, -10.26, 26.94], [-4.27, -8.05, 26.67], [-6.29, -7.52, 25.58], [-6.4, -5.31, 25.31], [-5.17, -10.02, 25.04], [-4.25, -8.1, 23.95], [-5.83, -6.58, 23.68], [1.27, -8.52, 23.4], [-5.15, -10.06, 22.31], [-5.25, -7.85, 22.04], [1.17, -6.34, 21.77], [1.29, -8.57, 20.68], [-4.68, -9.13, 20.41], [-4.78, -6.92, 20.14], [1.19, -6.38, 19.05], [-6.11, -0.02, 18.78], [-5.68, -8.88, 18.5], [-3.04, -2.89, 28.85], [-3.94, -4.84, 28.57], [-5.52, -3.32, 28.3], [-4.6, -1.39, 27.21], [-3.37, -6.11, 26.94], [-3.47, -3.9, 26.67], [-5.5, -3.36, 25.58], [-5.6, -1.15, 25.31], [-4.37, -5.87, 25.04], [-3.45, -3.94, 23.95], [-5.03, -2.43, 23.68], [-5.93, -4.37, 23.4], [-4.35, -5.91, 22.31], [-4.45, -3.7, 22.04], [-6.02, -2.18, 21.77], [-5.91, -4.41, 20.68], [-3.88, -4.97, 20.41], [-3.98, -2.76, 20.14], [-6.01, -2.23, 19.05], [-3.31, -6.25, 18.78], [-4.88, -4.73, 18.5], [-0.24, -9.12, 28.85], [-3.14, -0.68, 28.57], [-2.72, -9.55, 28.3], [-1.8, -7.63, 27.21], [-2.57, -1.96, 26.94], [-0.68, -10.13, 26.67], [-2.7, -9.59, 25.58], [-2.8, -7.38, 25.31], [-3.57, -1.71, 25.04], [-0.66, -10.17, 23.95], [-2.23, -8.66, 23.68], [-5.13, -0.22, 23.4], [-3.55, -1.76, 22.31], [-1.66, -9.93, 22.04], [-3.23, -8.41, 21.77], [-5.11, -0.26, 20.68], [-3.08, -0.82, 20.41], [-1.19, -8.99, 20.14], [-3.21, -8.46, 19.05], [-2.51, -2.09, 18.78], [-4.08, -0.58, 18.5]], "relaxed_positions_A": [[-4.01, -4.62, 6.99], [-2.01, -5.78, 8.4], [-2.01, -3.46, 9.78], [-4.03, -4.64, 12.43], [-1.99, -5.72, 13.7], [-3.98, -6.93, 15.04], [-4.08, -4.62, 16.22], [-6.01, -1.16, 6.99], [-4.01, -2.31, 8.4], [-4.01, -0.0, 9.78], [-6.0, -1.18, 12.47], [-4.02, -2.32, 13.71], [-6.07, -3.51, 15.02], [-6.08, -1.34, 16.42], [-0.01, -4.62, 6.99], [-6.01, -5.78, 8.4], [-6.01, -3.46, 9.78], [-0.01, -4.58, 12.52], [-6.03, -5.81, 13.64], [-0.05, -6.93, 15.15], [-0.29, -4.84, 16.96], [-2.01, -1.16, 6.99], [-0.01, -2.31, 8.4], [-0.01, -0.0, 9.78], [-2.07, -1.15, 12.52], [-0.04, -2.28, 13.71], [-1.99, -3.44, 15.22], [-1.88, -1.1, 16.51], [-2.01, -8.08, 6.99], [-0.01, -9.24, 8.4], [-0.01, -6.93, 9.78], [-1.98, -8.05, 12.5], [-0.04, -9.25, 13.76], [-4.03, -0.09, 15.28], [-2.12, -8.11, 16.42], [-6.01, -8.08, 6.99], [-4.01, -9.24, 8.4], [-4.01, -6.93, 9.78], [-5.99, -8.16, 12.48], [-3.95, -9.27, 13.69], [-5.97, -10.35, 15.13], [-5.98, -7.99, 16.27], [0.56, -4.95, 28.85], [-0.34, -6.9, 28.58], [-1.91, -5.38, 28.31], [-1.0, -3.46, 27.21], [0.23, -8.17, 26.94], [0.13, -5.96, 26.67], [-1.89, -5.42, 25.58], [-1.99, -3.21, 25.31], [-0.77, -7.93, 25.04], [0.15, -6.0, 23.95], [-1.42, -4.49, 23.68], [-2.34, -6.45, 23.42], [-0.73, -7.93, 22.3], [-0.87, -5.67, 22.14], [-2.44, -4.24, 21.76], [-2.25, -6.51, 20.75], [-0.23, -7.14, 20.34], [-0.39, -4.89, 20.16], [-2.38, -4.32, 18.92], [0.27, -8.28, 18.98], [-1.32, -6.78, 18.54], [-6.63, -0.8, 28.85], [0.46, -2.74, 28.58], [-1.11, -1.23, 28.31], [1.8, -9.69, 27.21], [-6.96, -4.02, 26.94], [-7.07, -1.81, 26.67], [-1.09, -1.27, 25.58], [0.8, -9.45, 25.31], [0.03, -3.78, 25.04], [-7.05, -1.85, 23.95], [-0.62, -0.33, 23.68], [-1.55, -2.3, 23.42], [0.07, -3.77, 22.29], [-0.08, -1.52, 22.13], [-1.66, -0.1, 21.76], [-1.45, -2.35, 20.71], [0.57, -2.96, 20.3], [-7.61, -0.72, 20.15], [-1.6, -0.13, 18.99], [-6.88, -4.06, 18.9], [-0.53, -2.59, 18.48], [-3.84, -7.03, 28.85], [-4.74, -8.97, 28.58], [-6.31, -7.46, 28.31], [-5.39, -5.53, 27.21], [-4.16, -10.25, 26.94], [-4.27, -8.04, 26.67], [-6.29, -7.5, 25.58], [-6.39, -5.29, 25.31], [-5.16, -10.01, 25.04], [-4.25, -8.08, 23.95], [-5.82, -6.57, 23.68], [1.26, -8.53, 23.43], [-5.13, -10.01, 22.31], [-5.27, -7.76, 22.12], [1.15, -6.32, 21.77], [1.32, -8.58, 20.76], [-4.62, -9.18, 20.37], [-4.79, -6.97, 20.15], [1.2, -6.38, 18.96], [-6.14, 0.11, 18.96], [-5.73, -8.85, 18.61], [-3.04, -2.88, 28.85], [-3.94, -4.82, 28.58], [-5.51, -3.3, 28.31], [-4.59, -1.38, 27.21], [-3.37, -6.09, 26.94], [-3.47, -3.88, 26.67], [-5.49, -3.35, 25.58], [-5.59, -1.14, 25.31], [-4.36, -5.85, 25.04], [-3.45, -3.93, 23.95], [-5.02, -2.41, 23.68], [-5.94, -4.37, 23.42], [-4.33, -5.86, 22.31], [-4.47, -3.61, 22.11], [-6.04, -2.16, 21.75], [-5.87, -4.43, 20.73], [-3.81, -5.06, 20.38], [-4.01, -2.84, 20.12], [-6.01, -2.15, 18.97], [-3.31, -6.21, 19.0], [-4.91, -4.76, 18.6], [-0.24, -9.11, 28.85], [-3.14, -0.67, 28.58], [-2.71, -9.54, 28.31], [-1.79, -7.61, 27.21], [-2.57, -1.94, 26.94], [-0.67, -10.12, 26.67], [-2.69, -9.58, 25.58], [-2.79, -7.37, 25.31], [-3.57, -1.7, 25.04], [-0.65, -10.16, 23.95], [-2.22, -8.64, 23.68], [-5.14, -0.22, 23.42], [-3.54, -1.7, 22.28], [-1.68, -9.83, 22.13], [-3.24, -8.4, 21.77], [-5.05, -0.27, 20.69], [-3.06, -0.91, 20.29], [-1.22, -9.05, 20.14], [-3.19, -8.43, 18.95], [-2.54, -2.07, 18.98], [-4.14, -0.56, 18.41]], "largest_force_eV_per_A": 0.066}, "run_times": ["structure search with the learned potential PET-MAD and D3 (147 atoms): 232 s on 16 vCPUs (AMD EPYC).", "r²SCAN+rVV10 relaxation of a slab in our DFT code, 5 runs (42 to 147 atoms): 45 to 1,850 s each on 16 vCPUs (Intel Xeon).", "r²SCAN+rVV10 single point of a slab in our DFT code, 2 runs (147 atoms): 363 to 420 s each on 60 vCPUs (Intel Xeon).", "r²SCAN+rVV10 single point of a slab in our DFT code, 3 runs (42 to 105 atoms): 61 to 207 s each on 16 vCPUs (Intel Xeon)."]}